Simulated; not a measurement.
{"step": "O–H → H on another O, sought towards the channel's middle, in a cell of charge +1", "site": "one of the stack's own O atoms", "place": "1.6 Å into the amorphous InGaZnO₄ from interface 2, amorphous InGaZnO₄ over amorphous Al₂O₃", "stack": "amorphous Al₂O₃ on amorphous InGaZnO₄", "series": ["a proton's hop in amorphous InGaZnO₄, towards the channel's middle, in a stack of amorphous Al₂O₃ on amorphous InGaZnO₄, by its depth at interface 2, amorphous InGaZnO₄ over amorphous Al₂O₃"], "model": "The clean cell has 270 atoms and is 11.0 × 11.0 Å in the plane. It repeats 14 Å of amorphous InGaZnO₄ and 11 Å of amorphous Al₂O₃, with no vacuum. The periodic stack has 14 Å of amorphous InGaZnO₄ and 11 Å of amorphous Al₂O₃, with two abrupt interfaces and no hydrogen. Both glasses were melted and quenched together, with walls to keep their cations from mixing, on the learned potential NEP89, and then annealed on the learned potential PET-MAD, while a restraint kept the layers from polarising along the normal. This one was chosen from 8 that r²SCAN relaxed, by their energies, gaps, built-in fields and odd coordinations. r²SCAN aged it by keeping whichever of 630 local disturbances lowered it, and relaxed its atoms and its period at a fixed area. The disorder of so small a cell leaves a built-in field of about 0.4 V/nm in the amorphous InGaZnO₄, in r²SCAN. It is one model of many possible local structures.", "method": "Plane-wave PAW DFT in our DFT code, with waves that fade out about a cutoff of 510 eV and end at 561, the one k-point (¼, ¼, ¼) and 0.01 eV of Gaussian smearing. A model of springs sketched routes for this step, with its possible partners and the sides from which they meet. A learned potential followed those, and proposed 2 routes. The meta-GGA r²SCAN took a single point at each one's top, and relaxed the ends of each, with all atoms free in a fixed lattice. It ran a climbing-image nudged elastic band of five inner images on 1 of them. The screened hybrid HSE06 then relaxed that route's ends and band again. The values in the double range-separated hybrid HISS are single points on HSE06's structures. A charge's periodic images are removed by this study's own solution of Komsa and Pasquarello's model for layered dielectrics. A band edge is the bulk's in the same functional, lined up by the potential in its layer. Every functional's start, top and end were solved with a search for lower electronic states. This is one step at one site of one model, and another mechanism can be lower. The energies have no vibrations, tunnelling or temperature.", "known_errors": "Against 10 measured activation energies of H₂'s reaction with dangling bonds and of the H's loss, with zero-point terms, HSE06 was 0.35 eV off on average (16% of their size). That missed our marks, but beat predicting no change between like cases. The others' mean misses were: HISS 0.36 eV (17%), r²SCAN 0.39 eV (18%). At the Si and Ge of a channel, its barriers counted from H₂ in the gas were on average 0.33 eV too low (21%), and its energies to free an H atom 0.48 eV too high (18%). Some of the measured barriers count from H₂ dissolved in the oxide, which could move that first error by 0.1 eV (6%) either way. Those are all in Si, SiGe, SiC or SiO₂, and no other material's, passivant's or step's energy was checked. In 162 cases drawn at random, a wider search from another seed found a top over 0.1 eV lower in r²SCAN for 11, by up to 1.05 eV (65% of its barrier). In 124 cases, VASP's r²SCAN barrier on the same structures differed by 0.01 eV on average (0.9%).", "notes": ["In HSE06 and r²SCAN the program warned that an end may lie above its minimum, which would make the barrier from it too low.", "In HSE06 and r²SCAN an atom over 5 Å away moves by over 0.4 Å between the ends, so the energies may include a change in the stack itself.", "In r²SCAN another route's start, with the reactants placed otherwise, lies 0.49 eV under this one's, so the barrier from there is that much higher.", "In r²SCAN another route's end, with the products placed otherwise, lies 0.30 eV under this one's, so the barrier from there is that much higher.", "The two paths differ in whether In22–O65, In25–O117, In37–O100, In39–O72 and In37–O218 change, so some of the functionals' spread may come from that."], "conventions": "The reaction energy is the end's less the start's. Each is this route's own local minimum, with the reactants or the products side by side, and their lowest form can lie well under it. Atoms keep their numbers in the clean stack, but for added ones and the site's own H, which follow those, and z runs across the layers. Each near atom is given in one periodic image, so a bond may cross the cell's edge. An IAO charge is an atom's charge in our DFT code's intrinsic atomic orbitals. This thin cell's gap is wider than the bulk's, so it can hold a carrier on atoms that it would leave in a thick layer.", "bonds_in_HSE06": {"broken": ["In22–O65", "In25–O117", "In37–O100", "In39–O72", "Zn52–O126", "O109–H271"], "formed": ["In32–O109", "In37–O218", "In39–O117", "Zn52–O265", "O126–H271"]}, "barrier_eV": {"HSE06": 0.05, "HISS": 0.12, "r²SCAN": 0.04}, "reverse_barrier_eV": {"HSE06": 0.48, "HISS": 0.53, "r²SCAN": 0.46}, "reaction_energy_eV": {"HSE06": -0.43, "HISS": -0.41, "r²SCAN": -0.42}, "agreement_of_the_functionals": {"spread_of_the_barrier": "0.08 eV, where HSE06's barrier is 0.05 eV", "all_give_the_reaction_energy_one_sign": true}, "paths": {"HSE06": {"distance_along_it_angstrom": [0.0, 0.78, 1.46, 2.05, 2.73, 3.36, 4.08], "uncorrected_energy_eV": [0.0, 0.01, -0.03, 0.11, -0.14, -0.25, -0.36], "lengths_angstrom": {"In22–O65": [2.49, 2.68, 2.96, 3.03, 3.04, 3.07, 3.08], "In25–O117": [2.17, 2.31, 2.47, 2.5, 2.51, 2.52, 2.52], "In32–O109": [3.13, 3.11, 3.08, 2.98, 2.5, 2.37, 2.33], "In37–O100": [2.25, 2.36, 2.68, 2.91, 2.89, 2.87, 2.81], "In37–O218": [3.25, 3.03, 2.61, 2.41, 2.43, 2.44, 2.49], "In39–O72": [2.44, 2.95, 3.17, 3.22, 3.21, 3.2, 3.17], "In39–O117": [3.11, 2.56, 2.26, 2.22, 2.21, 2.21, 2.22], "Zn52–O126": [1.99, 2.0, 2.0, 2.04, 2.22, 2.62, 2.95], "Zn52–O265": [2.96, 2.96, 2.97, 2.94, 2.73, 2.24, 2.03], "O109–H271": [0.99, 0.99, 0.99, 1.21, 1.96, 2.36, 2.78], "O126–H271": [1.7, 1.69, 1.67, 1.2, 0.97, 0.96, 0.96]}}, "r²SCAN": {"distance_along_it_angstrom": [0.0, 0.69, 1.55, 1.99, 2.78, 3.47, 4.27], "uncorrected_energy_eV": [0.0, -0.02, -0.05, 0.08, -0.19, -0.3, -0.39], "lengths_angstrom": {"In32–O109": [3.12, 3.11, 3.04, 2.97, 2.46, 2.38, 2.39], "In39–O117": [2.98, 2.43, 2.23, 2.23, 2.23, 2.24, 2.28], "Zn52–O126": [1.99, 1.99, 1.99, 2.03, 2.23, 2.69, 2.94], "Zn52–O265": [2.95, 2.95, 2.97, 2.95, 2.69, 2.17, 2.03], "O109–H271": [0.99, 0.99, 1.0, 1.22, 2.07, 2.44, 2.83], "O126–H271": [1.73, 1.71, 1.65, 1.21, 0.97, 0.97, 0.97]}}}, "hydrogen's_vibrations_in_r²SCAN": {"moving_atoms_with_all_others_held": ["H271"], "harmonic_modes_per_cm": {"start": [913, 1137, 3113], "top": ["658i", 1396, 1580], "end": [620, 944, 3561]}, "zero_point_energy_to_add_eV": {"barrier": {"H": -0.136, "D": -0.096}, "reverse_barrier": {"H": -0.133, "D": -0.094}, "reaction_energy": {"H": -0.002, "D": -0.002}}}, "rates": {"about": "Estimates as (kT/h) exp(−barrier/kT), with any zero-point term above, and with no entropy or tunnelling. They are for atoms that already lie as at that end, so the supply of a reactant isn't in them. A barrier under 0.15 eV has none, nor has a path with no top between its ends, or an end that is held or that lies over a dip. The isotope ratio is from the harmonic partition functions of the modes above. An error of 0.1 eV is a factor of 18 at 125 °C, and of 6 at 400 °C.", "reverse at 125 °C": {"log10_per_second": {"HSE06": 8.5, "HISS": 7.9, "r²SCAN": 8.8}, "spread_in_decades": 0.9, "rate_over_that_with_D_for_every_moving_H": 3.6}, "reverse at 400 °C": {"log10_per_second": {"HSE06": 10.5, "HISS": 10.2, "r²SCAN": 10.7}, "spread_in_decades": 0.5, "rate_over_that_with_D_for_every_moving_H": 2.4}}, "electrons_in_HSE06": {"gap of amorphous InGaZnO₄, eV": 2.62, "start": {"iao_charges": {"H271": 0.35, "O109": -0.97, "O126": -0.97}}, "top": {"iao_charges": {"H271": 0.34, "O109": -1.06, "O126": -0.91}}, "end": {"iao_charges": {"H271": 0.35, "O109": -1.09, "O126": -0.75}}}, "ends_in_HSE06": {"start": [{"atom": "H271", "bonds_angstrom": {"O109": 0.989}}, {"atom": "O109", "bonds_angstrom": {"H271": 0.989, "Zn49": 1.933, "Zn55": 2.021, "In35": 2.211}, "bond_angles_degrees": [78.4, 88.9, 91.3, 117.0, 118.5, 123.3]}, {"atom": "O126", "bonds_angstrom": {"Ga16": 1.829, "Zn52": 1.995, "In35": 2.151}, "bond_angles_degrees": [97.2, 124.8, 136.9]}], "end": [{"atom": "H271", "bonds_angstrom": {"O126": 0.964}}, {"atom": "O109", "bonds_angstrom": {"Zn49": 1.892, "Zn55": 2.0, "In35": 2.098, "In32": 2.334}, "bond_angles_degrees": [91.9, 100.3, 105.6, 106.7, 115.4, 136.9]}, {"atom": "O126", "bonds_angstrom": {"H271": 0.964, "Ga16": 1.877, "In35": 2.199}, "bond_angles_degrees": [100.7, 108.5, 124.2]}]}, "near_atoms_in_HSE06_angstrom": {"start": {"H271": [-0.09, 0.06, -0.31], "O126": [0.11, 0.53, 1.31], "O109": [0.26, -0.59, -0.97], "In35": [1.57, -0.96, 0.77], "Zn49": [-1.46, -1.47, -0.97], "Ga16": [0.09, 2.25, 0.68], "Zn55": [0.75, 0.9, -2.25], "Zn52": [-1.16, -0.69, 2.25], "O116": [0.23, 2.41, -1.13], "O63": [-2.37, -1.17, 0.72], "O88": [-2.4, 1.07, -1.1], "O65": [2.99, 0.39, -0.46], "O91": [0.26, -2.0, 2.31], "Ga15": [-3.4, 0.41, 0.28], "O256": [1.46, -3.03, 0.14], "O238": [1.86, 2.79, 1.09], "O120": [-0.66, 0.64, -3.51], "O232": [-1.14, 3.19, 1.59], "O94": [-2.53, -1.01, -2.58], "O80": [-1.36, -3.25, -1.73], "In32": [0.8, -3.56, -1.8], "O100": [-3.63, 1.57, 1.68], "Zn60": [-0.09, 1.09, 4.36], "O209": [0.09, -2.77, -3.64], "O265": [-3.17, -2.75, 2.96], "In22": [4.66, 0.03, 1.36], "In37": [-3.98, 0.69, 3.72], "O72": [-3.65, -1.8, 5.85], "O218": [-2.82, 1.22, 6.7], "In39": [-4.42, 0.08, 7.2], "O117": [-3.65, 1.23, 9.99], "In25": [-4.48, 1.2, 12.0]}, "top, those over 0.1 Å from the start": {"H271": [0.0, 0.0, 0.0], "O126": [0.08, 0.48, 1.1], "O109": [0.32, -0.69, -0.94], "In35": [1.74, -1.0, 0.65], "Zn55": [0.76, 0.79, -2.18], "Zn52": [-1.09, -0.76, 2.21], "O65": [2.88, 0.41, -0.61], "O91": [0.4, -1.97, 2.3], "O256": [1.58, -3.09, 0.18], "O265": [-3.07, -2.8, 2.96], "In22": [4.89, 0.05, 1.62], "In37": [-3.82, 0.54, 4.34], "O72": [-3.57, -1.95, 5.67], "O218": [-2.88, 1.12, 6.49], "In39": [-4.43, 0.38, 7.72], "O117": [-3.69, 1.16, 9.65]}, "end, those over 0.1 Å from the start": {"H271": [-0.64, 0.09, 1.0], "O126": [0.19, 0.52, 1.21], "O109": [0.54, -1.11, -1.22], "In35": [1.63, -1.01, 0.57], "Zn49": [-1.33, -1.31, -1.01], "Ga16": [0.14, 2.28, 0.55], "Zn55": [0.79, 0.65, -2.15], "Zn52": [-1.52, -1.45, 2.58], "O116": [0.27, 2.36, -1.24], "O63": [-2.26, -1.18, 0.72], "O65": [2.83, 0.43, -0.66], "O256": [1.63, -3.16, 0.27], "O232": [-1.09, 3.12, 1.54], "In32": [0.8, -3.36, -1.75], "Zn60": [-0.03, 0.98, 4.27], "O265": [-3.02, -2.79, 2.83], "In22": [4.86, 0.03, 1.62], "In37": [-3.84, 0.58, 4.29], "O72": [-3.61, -1.96, 5.73], "O218": [-2.87, 1.14, 6.51], "In39": [-4.42, 0.38, 7.71], "O117": [-3.68, 1.17, 9.64]}}, "run_times": ["r²SCAN relaxation in our DFT code (270 atoms): 71 s on 16 vCPUs (AMD EPYC).", "r²SCAN single point with a search for lower states in our DFT code, 4 runs (270 to 271 atoms): 129 to 135 s each on 16 vCPUs (AMD EPYC).", "sketches of the reaction's routes from a model of springs: 3 s on 2 vCPUs (AMD EPYC).", "searches for saddles and their ends with a learned potential, and not DFT (271 atoms): 22 s on one shared H100.", "r²SCAN single point in our DFT code, 2 runs (271 atoms): 39 to 50 s each on 16 vCPUs (AMD EPYC).", "r²SCAN relaxation of a reaction's end in our DFT code, 4 runs (271 atoms): 93 to 116 s each on 16 vCPUs (AMD EPYC).", "r²SCAN elastic band in our DFT code (271 atoms): 843 s on 16 vCPUs (AMD EPYC).", "HSE06 relaxation in our DFT code (270 atoms): 19 s on one H200.", "HSE06 single point with a search for lower states in our DFT code, 3 runs (270 to 271 atoms): 35 to 42 s each on one H200.", "HSE06 relaxation of a reaction's end in our DFT code, 2 runs (271 atoms): 16 to 24 s each on one H200.", "HSE06 elastic band in our DFT code (271 atoms): 87 s on one H200.", "HSE06 single point with a search for lower states in our DFT code (271 atoms): 38 s on one H100.", "HISS single point with a search for lower states in our DFT code, 3 runs (271 atoms): 50 to 57 s each on one H200.", "HISS single point with a search for lower states in our DFT code (270 atoms): 63 s on one H100.", "r²SCAN displacements of hydrogen in our DFT code, 3 runs (271 atoms): 143 to 159 s each on 16 vCPUs (AMD EPYC)."]}